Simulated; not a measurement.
{"formula": "NiPt5Cu6", "space_group": "Immm", "property": "Bader charges", "method": {"name": "r²SCAN, with Bader's analysis of the density", "program": "our DFT code", "known_error": "In our tests on over 100 crystals, our DFT code's and VASP's mean charges of an element differed by 0.01 e in the median, and by about 0.3 e at most, in perchlorates, where our DFT code's match a calculation with all the electrons."}, "notes": ["Sites are numbered by element in the order of the structure's list, and are given only where an element's atoms differ by 0.05 e or more.", "A Bader charge is not an oxidation state: in a salt it's usually smaller, and in an alloy it also counts how the atoms share the space.", "Our own script averages the atoms' charges, and gives any maximum of the density on a bond between two like atoms of a non-metal or metalloid to those atoms.", "Electrons between the atoms, as in an electride, count as an atom's unless the density has a maximum there.", "The values leave out spin–orbit coupling.", "The remaining notes are on the crystal's structure and ground state.", "r²SCAN can give a metal moments that are too large, or that the real one lacks, and can choose the wrong order."], "caution": "The crystal's structure or ground state is in some doubt; see the notes after the results.", "values": {"mean_charges_e": {"Ni": 0.27, "Pt": -0.48, "Cu": 0.35}, "charges_of_unlike_sites_e": {"Pt1": -0.42, "Pt2": -0.42, "Pt3": -0.56}, "mean_basin_volumes_Å3": {"Ni": 11.1, "Pt": 17.0, "Cu": 10.3}}, "structure": {"cell": {"a": 3.819, "b": 7.198, "c": 11.485}, "sites": [["Ni", "2a", 0, 0, 0], ["Pt", "2d", 0.5, 0, 0.5], ["Pt", "4i", 0, 0, 0.3314], ["Pt", "4j", 0.5, 0, 0.1583], ["Cu", "4h", 0, 0.2507, 0.5], ["Cu", "8l", 0, 0.2487, 0.1653]], "relaxed_in": "r²SCAN", "starting_structure": "a calculated one from the Alexandria database"}, "ground_state": {"method": "r²SCAN", "program": "our DFT code", "energy_above_hull_meV_per_atom": 48, "magnetic_order": "ferromagnetic", "kind_of_order_is_decided_in_this_method": false}, "notes_on_the_results": {"notes": ["The remaining notes are on the crystal's structure and ground state.", "The magnetic order is undecided, since the lowest states are too close to rank with confidence."]}, "run_times": {"this_property": ["Our DFT code, r²SCAN single point with Bader charges (12 atoms, 768 k-points, spin-polarised): 3.3 min on 16 vCPUs (Intel Xeon)."]}}